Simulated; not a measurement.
{"formula": "CsPN2", "space_group": "C2/c", "property": "refractive index and optical absorption", "method": {"name": "r²SCAN by independent particles, moved to HSE06's gap, without excitons, local fields, phonons or spin–orbit coupling", "program": "dft", "known_error": "In our tests on 54 crystals with direct gaps over 1.2 eV, it missed the refractive index measured below the gap by 3% on average, while Abbe numbers were about a quarter too high, and absorption near the edge was often only half the measured."}, "notes": ["The remaining notes are on the crystal's structure and ground state.", "The gap in r²SCAN is typically 20 to 30% too narrow, by our tests."], "structure": {"cell": {"a": 6.617, "b": 11.176, "c": 4.541, "beta": 109.17}, "sites": [["Cs", "4e", 0, 0.1555, 0.25], ["P", "4e", 0, 0.5011, 0.25], ["N", "8f", 0.1391, 0.4239, 0.0682]], "relaxed_in": "r²SCAN", "starting_structure": "a calculated one from the Open Quantum Materials Database"}, "values": {"refractive_index_at_long_wavelengths": 1.8, "electronic_permittivity": 3.23, "refractive_index_at_589_nm": 1.82, "refractive_index_at_589_nm_by_polarisation": {"along b": 1.78, "perpendicular to the bc plane": 1.79, "along c": 1.89}, "birefringence_at_long_wavelengths": 0.1, "birefringence_at_589_nm": 0.103, "abbe_number": 45, "onset_of_direct_absorption_at_1_per_μm_eV": 5.23, "onset_above_band_gap_eV": 0.52, "onset_of_direct_absorption_at_10_per_μm_eV": 6.49, "direct_absorption_at_589_nm_per_μm": 0, "efficiency_of_an_ideal_solar_cell_0.5_μm_thick_by_direct_absorption_percent": 0.0}, "ground_state": {"method": "r²SCAN", "program": "dft", "energy_above_hull_meV_per_atom": 0, "magnetic_order": "none"}, "notes_on_the_results": {"notes": ["Every transition is moved up by 0.72 eV, which makes the least direct gap 4.71 eV, as in HSE06. That is also its band gap.", "The transition across r²SCAN's least direct gap, at Γ, is forbidden or nearly so: its Kane energy 2|p|²/m is under 0.01 eV. The first transition at that point whose mean Kane energy is 1 eV or more lies 1.43 eV higher.", "Direct absorption that is under 1 per μm, but can still matter in a thick piece, begins at the least direct gap of 4.71 eV.", "Some polarisation reaches 1 per μm at 5.17 eV, and at 5.42 eV all of them do, a spread of 0.24 eV. The first polarisation lies at 17° from c and the last at 47° from a, 79° apart.", "Up to 12 eV, the mean ε₂, smoothed by 0.1 eV, has a peak of 3.9 at 8.7 eV.", "The onsets share the error of HSE06's gap. In our tests on crystals other than halides to which it gave 4 to 6 eV, HSE06 missed 14 measured band gaps by 0.4 eV on average, nearly always too narrow, and 28 edges of absorption by as much, either way."]}, "run_times": {"this_property": ["HSE06 single point with band energies (8 atoms, 36 k-points, bands at 6 k-points): 6 s on 16 vCPUs (AMD EPYC).", "r²SCAN single point with independent-particle optics (8 atoms, 120 k-points, 60-point k-mesh for the optics, 56 bands, k·p interpolation between the k-points): 21 s on 4 vCPUs (AMD EPYC).", "r²SCAN single point with independent-particle optics (8 atoms, 120 k-points, 1 k-point for the optics, 17 empty bands): 8 s on 4 vCPUs (AMD EPYC).", "Together these used 3.5 vCPU-minutes."]}}